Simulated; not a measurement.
{"formula": "C3H8ON2", "space_group": "P2_12_12", "property": "spin–orbit splittings at the band edges", "method": {"name": "r²SCAN with spin–orbit coupling", "program": "dft", "known_error": "In our tests on 11 semiconductors with no atom heavier than tellurium, r²SCAN's split-off energies were typically 5% under the measured ones (in Carrier and Wei, arXiv:cond-mat/0403409), while its gaps are usually too narrow, and its spin splittings have had only one test against measurement (Sakano et al., arXiv:1205.3005)."}, "notes": ["The bands, and so the gap, were made self-consistent with spin–orbit coupling, with no atom moved.", "Coordinates of k are in the reciprocal axes of the conventional cell.", "The remaining notes are on the crystal's structure and ground state.", "In a crystal of molecules, the gap in r²SCAN+rVV10 was typically 35 to 45% narrower than by G₀W₀ in our tests."], "values": {"r²SCAN_gap_without_the_coupling_eV": 5.22, "r²SCAN_gap_with_the_coupling_eV": 5.22, "valence_top_at": "near k = (0.17, 0, 0)", "conduction_bottom_at": "Γ", "valence_spin_splitting_meV": 0, "conduction_spin_splitting_meV": 0, "conduction_spin_splitting_coefficient_α_eV_Å": "under 0.05"}, "structure": {"cell": {"a": 4.675, "b": 10.575, "c": 4.539}, "sites": [["C", "2a", 0, 0, 0.2132], ["C", "4c", 0.1179, 0.6573, 0.7703], ["H", "4c", -0.0499, 0.6796, 0.612], ["H", "4c", 0.0198, 0.6085, 0.9566], ["H", "4c", 0.1628, 0.0712, 0.5939], ["H", "4c", 0.209, 0.7463, 0.8501], ["O", "2a", 0, 0, 0.9377], ["N", "4c", 0.1733, 0.077, 0.3707]], "relaxed_in": "r²SCAN+rVV10", "starting_structure": "a measured one from the Crystallography Open Database"}, "ground_state": {"method": "r²SCAN+rVV10", "program": "dft", "energy_above_hull_meV_per_atom": 93, "magnetic_order": "none"}, "notes_on_the_results": {"notes": ["Without the coupling, neither edge is a threefold level that lies clear of the other bands, so no split-off energy is given.", "Spins at the valence edge: the band's two branches lie within 1 meV of each other. The edge is a valley away from the k-points at which time reversal makes them meet, so it has no linear coefficient.", "Spins at the conduction edge: the band's two branches lie within 1 meV of each other. Near Γ they have no splitting that is linear in k, or one with a coefficient under 0.05 eV Å.", "The remaining notes are on the crystal's structure and ground state.", "Its volume ends 8% smaller than in the measured structure from which it began. The calculation leaves out thermal and zero-point expansion.", "Another structure of this formula, one from the Materials Project in space group P2_1/c, made of separate C₃H₈ON₂ molecules whose atoms are bonded differently, lies 6 meV per atom below the crystal."]}, "run_times": {"this_property": ["r²SCAN single point (28 atoms, 48 k-points): 15 s on 4 vCPUs (Intel Xeon).", "r²SCAN single point (28 atoms, 168 k-points): 8 s on 16 vCPUs (Intel Xeon).", "r²SCAN single point with band energies (28 atoms, 48 k-points, bands at 86 k-points): 5 s on 16 vCPUs (AMD EPYC).", "r²SCAN single point with band energies (28 atoms, 48 k-points, bands at 11 k-points): 30 s on 4 vCPUs (Intel Xeon).", "r²SCAN+SOC single point with band energies (28 atoms, 48 k-points, with a search for the band edges over many further k-points): 17 s on 16 vCPUs (AMD EPYC).", "Together these used 11 vCPU-minutes."]}}